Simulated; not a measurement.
{"material": "amorphous SiO₂/largely crystalline HfO₂ with an oxide layer of 50% Ba and 50% Li", "family": "dipole layers between amorphous silica and largely crystalline hafnia", "design": {"dopant": "Li", "codopant": "Ba", "share": 50}, "added_cations_1e14_per_cm2": {"Ba": 3.63, "Li": 3.63}, "method": "Learned potentials made this structure. NEP89 quenched the two films, and PET-MAD relaxed them, and then, with every mass set to 25 u, melted the middle of the stack at 5000 K, held it at 3200 K for 4.5 ps, cooled it to 1400 K in 9 ps and then to 100 K, and relaxed it. r²SCAN at 500 eV (PAW, Γ point, dipole correction) then relaxed it for up to 12 steps, towards 0.12 eV/Å. Atoms tagged 0 stayed where the potentials put them, and those tagged 2 moved as one body. The undoped stacks' and crystalline oxides' values were calculated beforehand in the DFT code, with the same PAW files. A threshold shift is the vacuum step of a blank, which is the same stack with a layer of HfO₂, less this stack's.", "check_against_measurements": "This method missed its check: for six elements, differences between mean shifts were 0.32 V off, where 0.25 was allowed and predicting no change gives 0.44. That supports a large change's direction, and not its size. The other quantities are unchecked. No measured shift was compared for Ba. No measured shift was compared for Li.", "limits": "There is no silicon channel, gate metal or fixed charge, and the layer was put at the interface by hand. The potentials have no explicit long-range electrostatics. PET-MAD's energies favour large dipoles more than r²SCAN's do, so it probably exaggerates differences between layers. The slab's free faces can set its gap. The melt's height is fixed by an assumed volume for each oxide, which the added thickness mostly repeats.", "note": "This is one small glass. Its step scatters from glass to glass by 0.6 to 1.2 V, depending on the layer, so only the mean of many is a prediction. A state's shares are as the DFT code divides it among the atoms, and another division would give other shares.", "zero_of_the_shifts": "The blank only adds HfO₂ to HfO₂, which should shift nothing, yet its vacuum step lies 0.26 ± 0.05 V from that of the stack with no layer, for an unknown cause. So the zero of these shifts is unsure by about that much, and those from the blank were mostly more negative than the measured ones.", "threshold_shift_of_all_cells_V": {"mean": -1.158, "standard_error": 0.077, "cells": 126, "mean_from_the_stack_with_no_layer": -0.893}, "r2SCAN": {"vacuum_step_hafnia_less_silica_eV": -0.685, "slab_gap_eV": 4.216, "highest_filled_state_shares": {"O": 0.95, "Si": 0.0, "Hf": 0.05, "Li": 0.0, "Ba": 0.0}, "lowest_empty_state_shares": {"O": 0.55, "Si": 0.34, "Hf": 0.01, "Li": 0.08, "Ba": 0.02}, "threshold_shift_V": -0.313, "largest_force_left_eV_per_angstrom": 0.106, "dopants": {"Ba": {"effective_coordination_number": 6.21, "oxygen_bond_angstrom": 2.733, "share_of_its_oxygens_on_Si": 0.43, "share_of_its_oxygens_on_Hf": 0.65}, "Li": {"effective_coordination_number": 2.57, "oxygen_bond_angstrom": 1.912, "share_of_its_oxygens_on_Si": 0.64, "share_of_its_oxygens_on_Hf": 0.45}}, "Si_O_Si_bridges": 44, "oxygens_on_one_Si": 8, "O_O_bonds": 0}, "structure_from_the_learned_potentials": {"cell_angstrom": [10.5, 10.5, 29.0], "elements": "O O Si Si Si Si O Si O O O Si O O O O O O O O Si Si Si Si O O O O O O O Si O O O O O O Si O Si O O O Si Si Si Si O O Si Si Si O O O Si O O O O O O Si Si Si O O O O O O Hf O O O Hf O Hf O O Hf Hf O Hf O O O O Hf O Hf Hf O O O O O O O O O O O O O O O O Hf O O Hf Hf O Hf O O O O Hf Hf Hf O Hf Hf Hf Hf O O O O O O Hf O O O O Hf Hf O O Hf Li O Li Ba O Ba Li O O Ba O Li O Ba", "tags": "01000011111001110101001001000010001001101101101111101111101100010011000011211122222122212221112211222121211111121222211212121221121122211211212111111111111111", "positions_angstrom": [[1.488, 1.186, 7.132], [3.656, 1.646, 9.827], [5.208, 3.607, 6.476], [2.001, 6.512, 8.697], [0.108, 1.765, 7.827], [2.524, 10.424, 6.907], [9.419, 3.273, 11.266], [6.96, 0.942, 12.205], [4.284, 5.756, 17.731], [3.846, 2.898, 12.053], [4.43, 2.496, 14.43], [10.142, 4.735, 8.127], [2.964, 9.984, 8.425], [9.453, 9.946, 10.915], [3.595, 9.751, 13.107], [7.149, 0.607, 10.62], [0.076, 7.246, 5.333], [10.374, 9.715, 13.47], [6.92, 10.474, 6.345], [8.403, 0.829, 12.916], [5.449, 0.636, 6.679], [6.545, 5.991, 6.618], [4.309, 6.184, 12.913], [3.738, 6.014, 6.341], [5.057, 3.62, 8.093], [6.769, 3.971, 10.113], [7.717, 6.801, 5.862], [5.443, 2.107, 6.0], [2.614, 6.814, 5.509], [1.752, 9.341, 5.975], [2.088, 7.132, 10.202], [5.653, 4.68, 9.156], [9.348, 0.839, 7.318], [1.266, 7.563, 7.701], [7.354, 8.44, 10.902], [9.539, 5.99, 7.306], [3.376, 6.123, 7.926], [4.532, 9.652, 10.549], [8.319, 4.348, 10.623], [9.103, 8.836, 6.448], [4.771, 9.239, 12.114], [0.119, 1.719, 9.425], [10.342, 3.314, 7.346], [0.422, 1.372, 12.019], [5.004, 3.204, 13.108], [9.23, 7.217, 6.262], [3.38, 3.103, 10.537], [2.092, 6.936, 14.558], [4.238, 4.483, 10.077], [9.0, 4.551, 9.188], [0.312, 2.482, 10.836], [4.172, 0.146, 9.304], [1.73, 6.525, 11.694], [8.05, 5.661, 11.445], [0.374, 5.748, 11.829], [1.726, 7.58, 13.012], [9.821, 0.195, 12.357], [7.96, 9.428, 8.542], [1.736, 3.288, 10.686], [6.356, 2.397, 12.617], [6.523, 4.466, 6.05], [3.907, 4.44, 5.914], [3.986, 0.092, 6.159], [7.967, 9.71, 10.187], [1.427, 7.761, 6.085], [8.323, 10.082, 7.116], [1.408, 5.514, 14.789], [3.064, 5.653, 12.061], [5.176, 6.732, 6.151], [1.083, 5.178, 8.737], [6.45, 5.825, 8.269], [5.37, 0.556, 8.298], [7.887, 1.501, 19.566], [5.275, 4.872, 13.185], [7.59, 4.3, 21.845], [7.212, 8.744, 16.215], [4.371, 0.371, 14.714], [4.401, 3.08, 18.704], [7.591, 8.081, 23.224], [0.595, 6.834, 21.642], [4.09, 4.306, 21.854], [5.841, 5.416, 22.128], [4.088, 8.084, 23.229], [9.397, 5.476, 20.042], [5.841, 0.172, 22.136], [0.59, 4.305, 21.854], [9.34, 1.535, 23.616], [7.52, 5.702, 17.83], [2.339, 1.54, 23.624], [4.09, 2.836, 23.248], [5.84, 1.537, 23.614], [0.484, 4.291, 19.447], [7.664, 7.01, 19.424], [0.968, 10.433, 17.746], [2.34, 9.232, 23.661], [2.34, 3.984, 23.667], [7.661, 0.607, 17.749], [9.175, 7.96, 18.814], [9.337, 3.98, 23.666], [0.593, 9.559, 21.844], [4.083, 1.586, 21.661], [4.154, 0.161, 17.985], [2.339, 6.789, 23.607], [5.769, 5.665, 19.996], [7.589, 1.582, 21.659], [1.754, 2.709, 18.951], [8.906, 6.429, 15.326], [6.05, 0.841, 15.769], [0.365, 4.91, 17.588], [7.136, 2.353, 16.5], [2.838, 8.163, 18.553], [4.078, 6.835, 21.643], [2.687, 9.52, 17.036], [0.592, 8.082, 23.229], [5.842, 9.228, 23.656], [2.34, 0.178, 22.142], [7.59, 9.555, 21.838], [2.268, 5.517, 19.958], [8.717, 3.34, 15.861], [4.088, 9.559, 21.844], [4.055, 1.367, 19.541], [0.59, 2.835, 23.248], [5.75, 4.455, 18.337], [9.341, 6.785, 23.596], [6.081, 9.737, 17.387], [9.34, 5.416, 22.128], [2.34, 5.422, 22.133], [3.82, 6.74, 19.398], [2.684, 0.581, 15.596], [5.843, 3.982, 23.667], [1.832, 8.165, 15.587], [2.375, 0.329, 20.096], [5.838, 6.788, 23.594], [0.592, 1.587, 21.661], [7.59, 2.833, 23.244], [5.894, 3.892, 16.369], [9.366, 0.203, 20.034], [9.339, 9.225, 23.654], [9.696, 2.652, 19.374], [9.108, 5.103, 16.667], [9.342, 0.172, 22.137], [7.209, 3.028, 18.445], [7.588, 6.828, 21.64], [0.642, 1.066, 19.357], [1.728, 9.484, 13.626], [3.74, 6.627, 14.392], [7.331, 6.845, 10.154], [2.763, 3.614, 16.479], [5.931, 0.677, 19.978], [9.623, 9.034, 16.424], [0.165, 7.605, 19.917], [4.987, 7.579, 12.311], [5.948, 10.243, 12.788], [6.029, 6.693, 15.709], [6.086, 8.167, 18.781], [0.595, 4.676, 13.32], [4.538, 9.178, 15.983], [9.074, 7.411, 12.822]]}, "structure_after_r2SCAN": {"cell_angstrom": [10.5, 10.5, 29.0], "elements": "O O Si Si Si Si O Si O O O Si O O O O O O O O Si Si Si Si O O O O O O O Si O O O O O O Si O Si O O O Si Si Si Si O O Si Si Si O O O Si O O O O O O Si Si Si O O O O O O Hf O O O Hf O Hf O O Hf Hf O Hf O O O O Hf O Hf Hf O O O O O O O O O O O O O O O O Hf O O Hf Hf O Hf O O O O Hf Hf Hf O Hf Hf Hf Hf O O O O O O Hf O O O O Hf Hf O O Hf Li O Li Ba O Ba Li O O Ba O Li O Ba", "tags": "01000011111001110101001001000010001001101101101111101111101100010011000011211122222122212221112211222121211111121222211212121221121122211211212111111111111111", "positions_angstrom": [[1.488, 1.186, 7.132], [3.664, 1.638, 9.838], [5.208, 3.607, 6.476], [2.001, 6.512, 8.697], [0.108, 1.765, 7.827], [2.524, 10.424, 6.907], [9.459, 3.317, 11.267], [7.154, 0.985, 12.117], [4.974, 5.673, 17.508], [4.002, 2.882, 12.036], [4.798, 2.502, 14.368], [10.142, 4.735, 8.127], [2.964, 9.984, 8.425], [9.562, 9.905, 10.881], [3.827, 9.745, 13.091], [7.336, 0.684, 10.534], [0.076, 7.246, 5.333], [10.611, 9.736, 13.388], [6.92, 10.474, 6.345], [8.568, 0.808, 12.873], [5.449, 0.636, 6.679], [6.545, 5.991, 6.618], [4.476, 6.18, 12.84], [3.738, 6.014, 6.341], [5.057, 3.62, 8.093], [6.783, 4.022, 10.13], [7.717, 6.801, 5.862], [5.443, 2.107, 6.0], [2.614, 6.814, 5.509], [1.752, 9.341, 5.975], [2.127, 7.104, 10.207], [5.653, 4.68, 9.156], [9.348, 0.839, 7.318], [1.266, 7.563, 7.701], [7.362, 8.533, 10.916], [9.539, 5.99, 7.306], [3.376, 6.123, 7.926], [4.607, 9.642, 10.503], [8.345, 4.391, 10.637], [9.103, 8.836, 6.448], [4.949, 9.238, 12.047], [0.145, 1.778, 9.424], [10.342, 3.314, 7.346], [0.528, 1.404, 11.959], [5.23, 3.22, 13.008], [9.23, 7.217, 6.262], [3.432, 3.106, 10.554], [2.374, 6.95, 14.557], [4.25, 4.496, 10.06], [9.005, 4.555, 9.189], [0.366, 2.555, 10.833], [4.172, 0.146, 9.304], [1.842, 6.508, 11.73], [8.094, 5.712, 11.458], [0.45, 5.812, 11.913], [1.954, 7.581, 13.028], [9.991, 0.199, 12.296], [7.96, 9.428, 8.542], [1.806, 3.329, 10.698], [6.584, 2.455, 12.468], [6.523, 4.466, 6.05], [3.907, 4.44, 5.914], [3.986, 0.092, 6.159], [8.058, 9.735, 10.16], [1.427, 7.761, 6.085], [8.323, 10.082, 7.116], [1.627, 5.578, 14.862], [3.197, 5.651, 12.042], [5.176, 6.732, 6.151], [1.083, 5.178, 8.737], [6.45, 5.825, 8.269], [5.37, 0.556, 8.298], [8.558, 1.4, 19.345], [5.47, 4.88, 13.052], [8.299, 4.265, 21.636], [7.76, 8.626, 15.845], [4.808, 0.357, 14.625], [5.09, 2.978, 18.417], [8.3, 8.046, 23.015], [1.305, 6.8, 21.433], [4.8, 4.271, 21.645], [6.55, 5.382, 21.919], [4.798, 8.049, 23.02], [10.085, 5.483, 19.837], [6.55, 0.138, 21.927], [1.3, 4.27, 21.645], [10.05, 1.5, 23.407], [8.217, 5.615, 17.585], [3.049, 1.505, 23.415], [4.8, 2.801, 23.039], [6.55, 1.502, 23.405], [1.147, 4.235, 19.272], [8.348, 6.912, 19.196], [1.551, 10.355, 17.648], [3.05, 9.197, 23.452], [3.05, 3.95, 23.458], [8.297, 0.466, 17.502], [9.81, 7.907, 18.549], [10.046, 3.946, 23.457], [1.303, 9.524, 21.635], [4.792, 1.552, 21.452], [4.849, 0.02, 17.845], [3.048, 6.755, 23.398], [6.487, 5.558, 19.766], [8.298, 1.548, 21.45], [2.398, 2.679, 18.724], [9.366, 6.05, 14.878], [6.577, 0.801, 15.569], [0.968, 4.85, 17.439], [7.798, 2.234, 16.265], [3.495, 8.068, 18.411], [4.788, 6.8, 21.434], [3.262, 9.471, 16.964], [1.302, 8.047, 23.02], [6.552, 9.193, 23.447], [3.05, 0.143, 21.932], [8.3, 9.52, 21.628], [2.976, 5.447, 19.752], [9.477, 3.138, 15.717], [4.798, 9.524, 21.635], [4.772, 1.3, 19.334], [1.3, 2.8, 23.039], [6.44, 4.365, 18.084], [10.051, 6.75, 23.387], [6.69, 9.616, 17.101], [10.05, 5.381, 21.919], [3.049, 5.387, 21.924], [4.536, 6.659, 19.193], [3.209, 0.615, 15.633], [6.553, 3.947, 23.458], [2.225, 8.211, 15.565], [3.076, 0.309, 19.889], [6.548, 6.753, 23.385], [1.302, 1.552, 21.452], [8.3, 2.798, 23.035], [6.666, 3.842, 16.104], [10.045, 0.139, 19.825], [10.048, 9.191, 23.445], [10.339, 2.614, 19.238], [9.759, 4.967, 16.404], [10.051, 0.137, 21.928], [7.874, 2.906, 18.203], [8.298, 6.794, 21.431], [1.317, 1.045, 19.216], [1.989, 9.486, 13.516], [4.002, 6.582, 14.355], [7.155, 6.88, 10.344], [3.245, 3.599, 16.324], [6.632, 0.623, 19.791], [10.174, 9.141, 16.287], [0.817, 7.405, 19.627], [5.156, 7.568, 12.217], [6.122, 10.298, 12.677], [6.538, 6.53, 15.443], [6.733, 8.049, 18.51], [0.248, 5.079, 13.63], [5.046, 9.126, 15.774], [9.154, 7.558, 12.745]]}, "run_times": ["melt and quench of 2 cells with the learned potential PET-MAD, 64 runs (158 atoms): 1,966 to 4,964 s each on 4 vCPUs (AMD EPYC, Intel Xeon).", "r²SCAN relaxation, 126 runs (158 atoms): 101 to 1,729 s each on 16 vCPUs (AMD EPYC, Intel Xeon).", "HSE06 single point, 4 runs (158 atoms): 410 to 620 s each on 16 vCPUs (AMD EPYC)."]}